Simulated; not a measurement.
{"film": "amorphous Ga–Zn oxide (Ga:Zn = 5:1)", "defect": "one added H", "method": "Plane-wave PAW DFT in VASP 6.6.1, with the potentials In_d, Ga_d_GW, Zn, O and H, at 450 eV, in a periodic amorphous cell of about 72 metal atoms, made self-consistent at the one k-point (¼, ¼, ¼). Each run begins with a rough one in PBEsol, which in a charged cell gives a BRMIX warning, as it starts from neutral atoms. Every run is a single point at a structure that r²SCAN relaxed in our DFT code, in a cell that a learned potential had quenched. A defect's structure is a minimum from a search about one site. It needn't be the lowest there, nor its charge the stable one. The cell has one defect for about 100 O, and a uniform background cancels any charge. Its O are matched to the perfect film's by the least movement, which also names any vacant site, and a distance from the defect is from the nearest of that site and its H. r²SCAN and LAK are meta-GGAs, and HSE06 is a screened hybrid. A shift is a core electron's binding energy, as XPS sees it, less its element's mean in the perfect cell. An initial-state shift has no hole, and is that of the depth of r²SCAN's 1s level, for the metals too. A shift with the hole comes from the cost in total energy of taking an electron from one atom's O 1s, In 3d, Ga 2p or Zn 2p shell and out of the cell, while the valence electrons relax, without spin, and the atoms and the other core electrons are held. That cost less the 1s level's depth is set against its mean over eight O, or two atoms of that metal, drawn at random from the perfect cell, and the difference is added to the initial-state shift. A defect's cell is aligned with the perfect one on the levels of the half of the atoms that lie furthest from the defect. The atoms described are any hydroxyl's O, the nearest metal to any H on metal and, where electrons are trapped, the nearby metal or pair of metals whose spheres gain most s electrons in r²SCAN. Beside an H, those must also match the metals that hold the electrons in our DFT code. If that leaves no O or no metal, the most changed one is added, which is that within 4 Å whose 1s level the defect moves most, up or down. In, Ga and Zn count as bonded to O within 2.65, 2.35 and 2.5 Å, and to H within 2.45, 2.2 and 2.25, and H to O within 1.3.", "film's_making": "The film is modelled by 8 cubic, periodic and stoichiometric cells of 174 atoms, with no surface and no hydrogen of their own. A learned potential cooled each from a melt, at 10 K/ps from 1,900 to 700 K, at no pressure. r²SCAN relaxed the cells to zero pressure, though a cube keeps a shear stress of about 1 GPa, and aged them: it put a vacancy (neutral, and +2) or a proton at each O, or a hydride beside each metal atom, relaxed, undid that and relaxed again, and kept any form that was over 0.04 eV lower with no O–O or metal–metal bond. A wider search can still find lower ones. A sputtered or ALD film isn't made so, and its structure may differ.", "known_errors": "An initial-state shift can have the wrong sign beside a defect: in our first 450 or so defects, r²SCAN's hole added 0.4 to 1.0 eV at a hydroxyl, and took 0.3 to 1.0 eV from a metal with trapped electrons, 0.2 ± 0.1 from a hydride's metal and 0.1 ± 0.2 from an O beside a vacancy. Beside a charged defect that was alone, with no free carriers, the shifts would be roughly 0.2 eV higher for each positive charge and lower for each negative one, which can be 100% of them, and that isn't added. The few drawn atoms leave the zero of the shifts with a hole unsure by about 0.04 eV, or 8% of a shift of 0.5 eV. In five defects' cells, a cutoff of 600 eV or four k-points moved r²SCAN's shifts by at most 0.01 eV, or 2% of their mean size. Between gases, such shifts were within about 5% of those of PySCF with all electrons, though each metal had only two or three gases. No larger cell was tried, and no second code has repeated a film.", "lab_check": "Against hydroxyls' measured O 1s shifts in eight crystalline hydroxides and oxyhydroxides, r²SCAN's were 14% (0.16 eV) off on average, mostly too small, which passes our bar of 25%. LAK's and HSE06's were 12% off. In amorphous InGaZnO₄, ZnGa₂O₄ and ZnAl₂O₄, seven separations of O 1s from a metal's line, less the same in that metal's own oxide, were 92% (0.23 eV) off in r²SCAN, which misses that bar, though the sources themselves scatter by 0.1 to 0.3 eV. The shifts of metal–metal bonds in GaSe and InSe had the right sign and were 33% too small, but are too few for a test. No shift at a vacancy or a hydride was checked.", "series": "XPS shifts: added H atoms in amorphous Ga–Zn oxide (Ga:Zn = 5:1)", "cell": {"name": "cell 5, site 72", "atoms_with_no_defect": "Ga60 Zn12 O102", "side_Å": 12.83, "film's_density_g/cm³": 5.2}, "charge": "+1", "hydrogen_is": "a hydroxyl", "atoms_within_4_Å_of_the_defect_or_described_below,_by_their_numbers_in_this_cell,_xyz_in_Å": "H 174: 0.00 0.00 0.00; O 77: -0.96 0.04 -0.20; O 150: 1.47 1.12 0.52; Ga 25: -1.33 1.94 -0.42; Ga 17: -1.71 -1.43 -1.01; Ga 39: 0.59 1.91 1.97; O 72: -1.17 2.12 1.46; Zn 70: 2.85 -0.31 -0.08; O 110: 0.08 2.44 -1.55; Ga 30: 1.75 2.31 -0.86; O 90: -0.65 -1.68 -2.50; O 157: 2.31 -0.99 -1.87; O 141: 2.64 -1.85 0.99; O 79: 0.57 -3.32 -0.63; Ga 2: 1.18 -2.41 -2.31; O 160: -2.05 -2.93 -0.02; O 166: -2.87 1.82 -1.41; Ga 26: 1.45 -3.27 0.99; O 104: 0.70 0.76 -3.61; O 136: 1.29 1.03 3.38; O 120: 0.16 -3.10 2.26; O 91: -3.53 -1.13 -1.31", "atoms": [{"line": "O 1s of atom 77", "is": "a hydroxyl's O", "neighbours_(and_how_many_O_each_metal_has)": "Ga at 1.84 Å (4 O), Ga at 1.95 Å (5 O); H at 0.977 Å", "from_the_defect_Å": 0.98, "in_the_perfect_film": "Ga at 1.75 Å (4 O), Ga at 1.78 Å (4 O)", "moved_from_there_Å": 0.29, "initial-state_shift_in_r²SCAN_eV": 1.11, "of_which_the_change_from_the_perfect_film_eV": 2.09, "shift_with_the_hole_eV": {"r²SCAN": 1.91, "LAK": 2.04, "HSE06": 1.95}}, {"line": "Ga 2p of atom 17", "is": "the most changed metal within 4 Å", "neighbours": "O at 1.83, 1.84, 1.85 and 1.88 Å; nearest metal Ga at 2.96 Å", "from_the_defect_Å": 2.44, "in_the_perfect_film": "O at 1.75, 1.85, 1.89 and 1.91 Å; nearest metal Ga at 2.94 Å", "moved_from_there_Å": 0.08, "initial-state_shift_in_r²SCAN_eV": 0.46, "of_which_the_change_from_the_perfect_film_eV": 0.76, "shift_with_the_hole_eV": {"r²SCAN": 0.56, "LAK": 0.52, "HSE06": 0.59}}], "other_atoms_within_4_Å": {"columns": "the atom (and its neighbours), its distance from the defect in Å, its initial-state shift in r²SCAN, and the change in that from the perfect film, in eV", "rows": ["O 150 (Ga2Zn) 1.92 0.33 0.38", "Ga 25 (5 O, was 4 O) 2.39 0.33 0.52", "Ga 39 (4 O) 2.80 0.23 0.18", "O 72 (Ga3) 2.83 0.44 0.07", "Zn 70 (4 O) 2.87 0.15 0.18", "O 110 (Ga3) 2.89 0.41 0.08", "Ga 30 (4 O) 3.02 0.18 0.15", "O 90 (Ga3) 3.08 0.43 0.23", "O 157 (Ga2Zn) 3.14 0.15 0.08", "O 141 (Ga2Zn) 3.37 -0.01 0.03", "O 79 (Ga3) 3.43 0.14 0.05", "Ga 2 (5 O) 3.54 0.25 0.09", "O 160 (Ga2Zn) 3.58 0.16 0.16", "O 166 (Ga3) 3.68 0.04 0.03", "Ga 26 (4 O) 3.71 -0.27 0.01", "O 104 (Ga3) 3.76 -0.29 0.00", "O 136 (Ga2Zn) 3.76 0.28 -0.02", "O 120 (Ga2Zn) 3.84 -0.35 0.00", "O 91 (Ga3) 3.93 0.88 0.27"]}, "initial-state_shifts_in_r²SCAN_of_the_cell's_101_O_other_than_a_hydroxyl's": {"mean_change_from_the_perfect_film_of_the_13_within_4_Å_eV": 0.11, "greatest_eV": {"here": 0.88, "at_the_same_sites_in_the_perfect_film": 0.77}, "number_over_+0.8_eV": {"here": 1, "at_the_same_sites_in_the_perfect_film": 0}}, "rough_addition_to_the_shifts_beside_the_defect_if_it_were_alone,_with_no_background_or_free_carriers,_as_a_point_charge_in_the_film's_calculated_static_permittivity_eV": 0.24, "mean_seconds_for_one_hole_on_16_vCPUs,_with_the_last_two_starting_from_r²SCAN's_orbitals": {"the start in PBEsol": 244, "r²SCAN": 290, "LAK": 322, "HSE06": 2368}, "run_times": ["r²SCAN ground state, with core levels and field gradients, in VASP, 2 runs (174 to 175 atoms): 496 to 669 s each on 16 vCPUs (AMD EPYC, Intel Xeon).", "single points with a core hole in r²SCAN, then LAK, then HSE06, in VASP, 2 runs (175 atoms): 3,050 to 3,401 s each on 16 vCPUs (Intel Xeon).", "LAK ground state, with core levels and field gradients, in VASP (175 atoms): 697 s on 16 vCPUs (AMD EPYC).", "HSE06 ground state, with core levels and field gradients, in VASP (175 atoms): 3,296 s on 16 vCPUs (AMD EPYC)."]}